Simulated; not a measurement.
{"formula": "Zr4CSb2N", "space_group": "P-3m1", "property": "relaxed structure and formation energy", "method": {"name": "r²SCAN", "program": "dft", "known_error": "On compounds other than oxides and halides in our tests, it missed measured formation enthalpies by 0.06 eV per atom and volumes by 1.6% on average. Its competing phases and elements may have used any of our builds. Put on one zero, their energies agreed within 0.13 meV per atom in nine of ten, but about one magnetic run in fifty ended in another state."}, "notes": ["A learned potential took the relaxation's first steps, and DFT finished it. No distortion of lower symmetry was looked for, except any that an order of spins or orbitals brings, so the crystal may be unstable against one.", "The values with spin–orbit coupling rest on a further run, with no atom moved. All the others leave it out.", "The hull is built from a list of measured and predicted phases of these elements, in the same method. Most of those were relaxed by a learned potential and then loosely by DFT, which in a few left the potential's cell as it was.", "In our tests the cohesive energies of 22 transition metals missed by 0.4 eV per atom on average, and a compound carries its elements' errors in proportion.", "The states at the Fermi level are averaged over about 0.1 eV.", "A label such as Zr1 counts that element's sites, in the structure's order.", "Our list of phases has no other structure of this formula, so none was compared."], "values": {"formation_energy_eV_per_atom": -1.076, "energy_above_hull_meV_per_atom": 98, "cohesive_energy_eV_per_atom": 6.11, "band_gap_eV": 0.0, "states_at_fermi_level_per_eV_per_atom": 0.45, "unenhanced_sommerfeld_coefficient_mJ_per_K2_per_mol_of_atoms": 1.05, "density_g_per_cm3": 7.41, "volume_Å3_per_atom": 17.77, "magnetic_order": "none", "formation_energy_with_spin_orbit_eV_per_atom": -1.076, "band_gap_with_spin_orbit_eV": 0.0, "states_at_fermi_level_with_spin_orbit_per_eV_per_atom": 0.45, "dimensions_of_bonding": 3, "is_polar": false, "nearest_neighbours_Å": {"Zr–N": 2.31, "Zr–C": 2.35, "Zr–Sb": 2.97}, "neighbours": {"Zr1": "3 C at 2.35 Å, 3 Sb at 3.00 Å and 9 Zr (3 at 3.15 and 6 at 3.48 Å)", "Zr2": "3 N at 2.31 Å, 3 Sb at 2.97 Å and 9 Zr (3 at 3.05 and 6 at 3.48 Å)", "C": "6 Zr at 2.35 Å [CZr₆ octahedron, angles 84 to 96°]", "Sb": "6 Zr (3 at 2.97 and 3 at 3.00 Å) and 6 Sb at 3.48 Å", "N": "6 Zr at 2.31 Å [NZr₆ octahedron, angles 82 to 98°]"}, "lowest_mixture_of_other_formulas": [{"formula": "ZrSb", "space_group": "Cmcm", "share_of_atoms": 0.5, "formation_energy_eV_per_atom": -0.814, "structure_is_from": "the Materials Project"}, {"formula": "Zr2CN", "space_group": "I4_1/amd", "share_of_atoms": 0.5, "formation_energy_eV_per_atom": -1.534, "structure_is_from": "our own calculations"}], "energy_above_that_mixture_meV_per_atom": 98}, "structure": {"cell": {"a": 3.478, "c": 13.565}, "sites": [["Zr", "2d", "1/3", "2/3", 0.0897], ["Zr", "2d", "1/3", "2/3", 0.4155], ["C", "1a", 0, 0, 0], ["Sb", "2d", "1/3", "2/3", 0.7458], ["N", "1b", 0, 0, 0.5]], "relaxed_in": "r²SCAN", "before_relaxation": {"source": "a calculated one from the Open Quantum Materials Database", "space_group": "P-3m1", "cell": {"a": 3.466, "c": 13.72}, "sites": [["Zr", "2d", "1/3", "2/3", 0.0893], ["Zr", "2d", "1/3", "2/3", 0.4152], ["C", "1a", 0, 0, 0], ["Sb", "2d", "1/3", "2/3", 0.7467], ["N", "1b", 0, 0, 0.5]]}}, "notes_on_the_results": {"notes": ["Through its 3 C, Zr1 shares edges with 3 Zr, and corners with 9 Zr (Zr–C–Zr 96 to 180°). Through its 3 N, Zr2 shares edges with 3 Zr, and corners with 9 Zr (Zr–N–Zr 98 to 180°). That count leaves out Sb.", "The formation energy is relative to ω-Zr (lower in r²SCAN than its usual form), graphite, rhombohedral Sb and N₂ molecules.", "No lower state came from starting with parallel spins."]}, "run_times": {"relaxation_and_ground_state": ["The learned potential PET-MAD, first guess at the structure, which DFT may not use (8 atoms): 12 s on 4 vCPUs (Intel Xeon).", "r²SCAN single point, 5 runs (8 atoms): from 9 s (300 k-points, light settings) to 17 s (784 k-points) on 4 vCPUs (AMD EPYC), summing to 67 s.", "r²SCAN relaxation (8 atoms, 288 k-points, 7 steps): 20 s on 4 vCPUs (AMD EPYC).", "r²SCAN relaxation (8 atoms, 784 k-points, 4 steps): 11 s on 16 vCPUs (AMD EPYC).", "r²SCAN single point with band energies (8 atoms, 363 k-points, bands at 211 k-points): 7 s on 16 vCPUs (AMD EPYC).", "r²SCAN single point with density of states (8 atoms, 225 k-points, 1,800-point k-mesh for the density of states): 7 s on 16 vCPUs (AMD EPYC).", "r²SCAN+SOC single point with density of states (8 atoms, 225 k-points, 1,800-point k-mesh for the density of states): 18 s on 16 vCPUs (AMD EPYC).", "Together these used 18 vCPU-minutes."]}}